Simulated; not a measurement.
{"formula": "YIrF6", "space_group": "R-3", "property": "point defect", "of": {"defect": "Mg on Y's site"}, "method": {"name": "r²SCAN supercell at one k-point, searched from several starting structures in PBEsol, corrected for its size, and set against HSE06's band edges", "program": "VASP 6.6.1, with our DFT code for the band edges and the permittivity, and pydefect 0.10.1 for the correction", "known_error": "Twenty-four acceptors' levels were 0.26 eV from measured ones on average, and mostly too deep; formation energies were 0.5 eV off for Schottky and Frenkel pairs, nearly all in halides, and a like calculation of neutral oxygen vacancies was 0.8 eV off."}, "notes": ["Charges from +1 to −1 were calculated, in a supercell of 48 atoms whose images lie 9.5 Å apart. There, at one mean-value k-point, away from Γ, VASP relaxed nine defect structures with PBEsol, and then, with r²SCAN, the best at each charge that the defect held. A relaxation stops, often at its first step in the second functional, once it is predicted to gain under 4 meV more in the first or 8 meV in the second, and that gain is counted. One that runs out of steps may have up to 50 meV left. The size correction (after Kumagai and Oba) uses a static permittivity of 5.2 to 5.7 by axis.", "The band edges are HSE06's, by our DFT code, 4.5 eV apart. Aligned by the mean electrostatic potential, HSE06's valence-band top lies 1.02 eV below r²SCAN's, and its conduction-band bottom 0.69 eV above r²SCAN's, whose gap is 2.79 eV with the supercell's settings. These values leave out spin–orbit coupling, which narrows the ground state's gap by 0.36 eV. Unless it is said below, a deep level stays put while those edges move, so its depth changes by that edge's shift.", "Only the nearest neighbours are listed, so longer bonds may be left out.", "The remaining notes are on the crystal's structure and ground state.", "In our tests on compounds of Rh, Ir, Pd, Pt or Au with oxygen or a halogen, the gap in r²SCAN was typically 30 to 50% narrower than HSE06's, which may itself be too wide.", "With spin–orbit coupling a gap in r²SCAN is usually too narrow, so it needn't be nearer the real one than the gap without."], "caution": "Some of these results are doubtful; see the notes after them.", "values": {"stable_charges": null, "transition_levels": null, "formation_energy_with_fermi_level_at_valence_band_top_eV": null, "formation_energy_with_fermi_level_in_mid_gap_eV": null}, "structure": {"cell": {"a": 5.279, "c": 14.838}, "sites": [["Y", "3a", 0, 0, 0], ["Ir", "3b", 0, 0, 0.5], ["F", "18f", 0.0193, 0.3719, 0.2474]], "relaxed_in": "r²SCAN", "starting_structure": "a calculated one from the Alexandria database"}, "ground_state": {"method": "r²SCAN", "program": "our DFT code", "energy_above_hull_meV_per_atom": 73, "magnetic_order": "none"}, "notes_on_the_results": {"notes": ["The defect's levels aren't settled, since at a charge of +1 a run didn't finish or didn't settle.", "The study goes on without counting those runs of the defect, so none of the numbers below is settled. That leaves no calculated state at a charge of +1, though one there may be stable. It may lie far lower, so any formation energy below may be far too high, and any charge beyond those that were calculated is a guess. As the Fermi level rises through the gap, the defect's charge goes from 0 to −1. (0/−1) lies 1.95 eV above the valence-band top and 2.55 eV below the conduction-band bottom: its hole traps itself on a single Ir (one with 6 F neighbours). That comes from the closed shell's own orbital, counted from the band edge, which avoids the self-interaction that spreads such a carrier. This level moves with that edge, so HSE06's shift is no part of its depth.", "At a charge of −1, it has 6 F at 2.02 Å, where Y had 6 F at 2.18 Å. At a charge of 0 the defect has the trapped hole. 78% of its orbital is on one Ir, with 8% on one F nearby. The Ir's 6 bonds to F, of 2.00 to 2.04 Å, shorten by between 0.03 and 0.10 Å.", "Formation energy, not settled: −0.90 eV with the Fermi level in mid-gap (−0.60 eV at the valence-band top and −3.15 eV at the conduction-band bottom), under the conditions of growth that favour the defect most, with chemical potentials, counted from the elements at 0 K, of −7.52 eV for Mg and −11.77 eV for Y, in equilibrium with elemental Ir, solid YF₃ from the Materials Project, solid YIrF₇ (structure by analogy) and solid MgIrF₆ (structure by analogy). Where the energy is below zero, the defect would form until it had moved the Fermi level. These energies put the crystal 73 meV per atom above its competing phases of other formulas, so it is taken as level with them, which narrows the chemical potentials' range or fixes them.", "At a charge of 0 the defect can capture an electron from the conduction-band bottom, which frees 2.55 eV. Its luminescence isn't settled, since its levels aren't, so these numbers are only for information. The atoms then move, by 2.3 amu^½ Å in mass-weighted distance, and give 1.25 eV to phonons, so the emission peaks at 1.30 eV. Of that relaxation, 0.48 eV is the correction for the cell's size, mostly for the ions' polarisation beyond it. The motion and its forces are only those within the cell. By the forces that set off that motion, the phonons' mean energy is 71 meV, and so the Huang–Rhys factor is 18. That makes the band 0.70 eV wide at half its height in the cold, and 0.75 eV at 300 K. The two states' parabolas cross 0.34 eV up, which is the classical barrier to capture without light. Any error in HSE06's gap passes into these energies.", "At a charge of +1 at least one starting structure didn't settle, or rearranged the whole cell, and is left out."]}, "run_times": {"this_property": ["Our DFT code, r²SCAN single point (8 atoms, 98 k-points): 5 s on 4 vCPUs (AMD EPYC).", "Our DFT code, HSE06 single point with band energies (8 atoms, 98 k-points, bands at 3 k-points): 31 s on 16 vCPUs (AMD EPYC).", "Our DFT code, r²SCAN single point with band energies (8 atoms, 196 k-points, bands at 4 k-points): 7 s on 4 vCPUs (AMD EPYC).", "Our DFT code, r²SCAN DFPT Γ-point phonons, permittivity and Born charges with their ground state (8 atoms, 5×5×5 k-mesh, further k-points of its own for the field's response): 17 s on 16 vCPUs (AMD EPYC).", "pydefect, finite-size charge corrections, 13 runs: 2 to 4 s each on 4 vCPUs (AMD EPYC), summing to 36 s.", "Its runs, timed or not, include those on the perfect crystal, and any on an element, but not those behind its hull of competing phases."]}}